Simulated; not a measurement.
{"formula": "MgRhIrSn", "space_group": "F-43m", "property": "orbital make-up of the electronic states", "method": {"name": "r²SCAN, with Löwdin's projections of the states", "program": "our DFT code", "known_error": "In our tests on 61 crystals, our DFT code and VASP agreed within 0.05 eV on a centre and 1 point on a share nine times in ten, but another choice of orbitals often changes a share by 10 to 60% of itself, and typically moves a centre by 0.1 eV, or by 0.3 for an early metal's d and 0.7 for a metal's p."}, "notes": ["Our DFT code projects the states on free atoms' orbitals, made orthogonal by Löwdin's method, and our own script averages over energy, so counts and shares are approximate.", "A shell's centre is the mean energy of the middle 80% of its filled states, over all its element's atoms, and its marks are the means around their 10% and 90% points. Its count includes its share of the bonds, so a formally empty shell has one too.", "Energies are from the Fermi level, and states are counted down to −12 eV, or −17 for Sn 5s and Sn 5p. A shell may have gaps between its marks, so its centre is a mean and needn't be a level. Weight in a distant band can pull a mark far out, and the centre too.", "Densities of states are of both spins, and are converged to about 5%, except beside narrow peaks and in dips. Those at the Fermi level are averaged over about 0.1 eV, so beside a steep edge they take in its tail.", "The rest of the states lies in shells that aren't named, such as most elements' outer s, or in no orbital, as between the atoms. Most metals' empty p shells aren't projected on, so their neighbours' counts and shares take in part of that weight.", "These states are calculated without spin–orbit coupling, which would split Ir 5d and Sn 5p."], "values": {"filled_shells": {"Rh 4d": {"electrons_per_atom": 8.6, "centre_eV": -2.94, "lower_mark_eV": -5.0, "upper_mark_eV": -1.6}, "Ir 5d": {"electrons_per_atom": 8.4, "centre_eV": -3.14, "lower_mark_eV": -5.2, "upper_mark_eV": -1.6}, "Sn 5s": {"electrons_per_atom": 1.3, "centre_eV": -9.22, "lower_mark_eV": -10.5, "upper_mark_eV": -4.7}, "Sn 5p": {"electrons_per_atom": 2.9, "centre_eV": -4.83, "lower_mark_eV": -6.8, "upper_mark_eV": -1.9}}, "states_at_the_fermi_level_per_eV_per_atom": 0.44, "mean_states_per_eV_per_atom_in_ranges_from_the_fermi_level": {"−1.5 to 0 eV": 0.25, "−0.3 to 0 eV": 0.25, "0 to 0.3 eV": 0.6, "0 to 1.5 eV": 0.46}, "shares_at_the_fermi_level_percent": {"Rh 4d": 44, "Ir 5d": 29, "Sn 5p": 14, "Sn 5s": 1, "the rest": 12}, "states_at_the_fermi_level_per_eV_per_atom_of_its_element": {"Rh 4d": 0.76, "Ir 5d": 0.51, "Sn 5s": 0.024, "Sn 5p": 0.24}}, "structure": {"cell": {"a": 6.298}, "sites": [["Mg", "4a", 0, 0, 0], ["Rh", "4c", 0.25, 0.25, 0.25], ["Ir", "4d", 0.75, 0.75, 0.75], ["Sn", "4b", 0.5, 0.5, 0.5]], "relaxed_in": "r²SCAN", "starting_structure": "a calculated one from the Open Quantum Materials Database"}, "ground_state": {"method": "r²SCAN", "program": "our DFT code", "energy_above_hull_meV_per_atom": 1, "magnetic_order": "none"}, "notes_on_the_results": {"notes": ["Within 1.5 eV of the Fermi level the density of states, per eV and atom and averaged over about 0.1 eV, is highest (0.73) at the lower end of that range. Within 1.5 eV of the Fermi level it is lowest (0.16) at −0.35 eV."]}, "run_times": {"this_property": ["Our DFT code, r²SCAN single point with density of states (4 atoms, 10×10×10 k-mesh, 18×18×18 k-mesh for the density of states): 19 s on 4 vCPUs (AMD EPYC)."]}}